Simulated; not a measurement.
{"formula": "CuAs2F8", "space_group": "C2/m", "property": "orbital make-up of the electronic states", "method": {"name": "r²SCAN+U+rVV10 (U = 3 eV on Cu), with Löwdin's projections of the states", "program": "our DFT code", "known_error": "In our tests on eleven compounds of Cr to Ni, VASP's U, which acts on other orbitals than our DFT code's, gave the d states 1 to 9 points more of the valence edge, in one made the lowest empty state another band's, and moved the d states' centre up by up to 0.4 eV and the anion's p down by up to 0.6 in the five where those were compared, while another choice of orbitals often changes a share by 10 to 60% of itself."}, "notes": ["Our DFT code projects the states on free atoms' orbitals, made orthogonal by Löwdin's method, and our own script averages over energy, so counts and shares are approximate.", "A shell's centre is the mean energy of the middle 80% of its filled states, over all its element's atoms, and its marks are the means around their 10% and 90% points. Its count includes its share of the bonds, so a formally empty shell has one too.", "What a shell has below the lowest energy that is counted, as in the 2s bands of N, O and F, is left out, so its count can be short.", "Energies are from the valence-band top, and states are counted down to −12 eV, or −17 for As 4s. A shell may have gaps between its marks, so its centre is a mean and needn't be a level. Weight in a distant band can pull a mark far out, and the centre too.", "The U lowers the filled states of the shell that it acts on and raises the empty ones, so these figures depend on its size.", "The shares of the highest filled and the lowest empty state are means over any states that are degenerate with them. Those within 0.3 eV can differ, since a flatter band nearby can outweigh that state.", "The rest of the states lies in shells that aren't named, such as most elements' outer s, or in no orbital, as between the atoms. Most metals' empty p shells aren't projected on, so their neighbours' counts and shares take in part of that weight.", "The remaining notes are on the crystal's structure and ground state.", "In our tests on five chlorides and bromides, the gap in r²SCAN with a U was up to 1.5 eV too narrow. We have tested no fluoride, whose gap may be several eV too narrow.", "r²SCAN+U+rVV10 can choose the wrong magnetic order, or give one to a crystal that really has none."], "caution": "The crystal's structure or ground state is in some doubt; see the notes after the results.", "structure": {"cell": {"a": 9.403, "b": 7.559, "c": 4.745, "beta": 101.64}, "sites": [["Cu", "2a", 0, 0, 0], ["As", "4i", 0.2859, 0, 0.4841], ["F", "4i", 0.1148, 0, 0.7376], ["F", "4i", 0.3927, 0, 0.2171], ["F", "8j", 0.1667, 0.162, 0.2818]], "relaxed_in": "r²SCAN+U+rVV10 (U = 3 eV on Cu)", "starting_structure": "a calculated one from the Alexandria database"}, "values": {"filled_shells": {"Cu 3d": {"electrons_per_atom": 9.1, "centre_eV": -2.83, "lower_mark_eV": -5.1, "upper_mark_eV": -1.0}, "As 4s": {"electrons_per_atom": 1.6, "centre_eV": -6.19, "lower_mark_eV": -9.7, "upper_mark_eV": -0.3}, "As 4p": {"electrons_per_atom": 1.3, "centre_eV": -4.08, "lower_mark_eV": -5.8, "upper_mark_eV": -0.4}, "F 2p": {"electrons_per_atom": 5.6, "centre_eV": -3.26, "lower_mark_eV": -6.0, "upper_mark_eV": -1.0}}, "shares_within_0.3_eV_of_the_valence_band_top_percent": {"F 2p": 59, "As 4s": 22, "As 4p": 10, "Cu 3d": 7, "the rest": 2}, "shares_within_0.3_eV_of_the_conduction_band_bottom_percent": {"Cu 3d": 73, "F 2p": 16, "As 4p": 2, "As 4s": 1, "the rest": 8}, "shares_of_the_highest_filled_state_percent": {"F 2p": 58, "As 4s": 21, "Cu 3d": 10, "As 4p": 9, "the rest": 2}, "shares_of_the_lowest_empty_state_percent": {"Cu 3d": 74, "F 2p": 16, "As 4p": 2, "As 4s": 1, "the rest": 7}}, "ground_state": {"method": "r²SCAN+U+rVV10", "program": "our DFT code", "energy_above_hull_meV_per_atom": 120, "magnetic_order": "antiferromagnetic"}, "notes_on_the_results": {"notes": ["The remaining notes are on the crystal's structure and ground state.", "The electrons with a U may settle in several states, and this is the lowest that a search found in this cell."]}, "run_times": {"this_property": ["Our DFT code, r²SCAN+U+rVV10 single point with density of states (22 atoms, 5×5×5 k-mesh, 10×10×10 k-mesh for the density of states, spin-polarised): 1.8 min on 16 vCPUs (AMD EPYC)."]}}